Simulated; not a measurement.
{"formula": "Zr4SnC2P", "space_group": "P-6m2", "property": "optical response and colour of a metal", "method": {"name": "r²SCAN", "program": "dft", "known_error": "In our tests on 21 metals, its reflectance near 633 nm missed the measured one by 4 percentage points in the median, but by 19 to 28 in copper, TiN and AuAl₂, and in an earlier test by 38 in VN."}, "notes": ["The spectrum is that of independent particles, without local fields or spin–orbit coupling. The free electrons' damping isn't calculated, but taken as 0.1 eV. The transitions between bands are smeared by 0.1 eV, and their lifetimes, which would smooth peaks and dips, are left out.", "A reflectance is a flat surface's at normal incidence, and the colour is that of its mirror reflection in daylight. They and ε are means over polarisations. The film is free-standing and has that mean ε, and the sunlight is AM1.5G. The sphere is far smaller than the wavelength, and a value for a range is a mean over photon energy. The dip is the lowest clear local minimum from 390 to 750 nm, and its place is only rough.", "The lowest plasmon is taken as the first energy at which ε₁ rises through zero with an ε₂ under 2, or under 5 if that zero is sharp. The strongest peak of energy loss can lie far higher. Over 8 eV ε₁ often grazes zero, so the plasmon can be many eV wide, and another zero could have counted. Its energy hasn't been tested against measurement."], "structure": {"cell": {"a": 3.424, "c": 13.387}, "sites": [["Zr", "2g", 0, 0, 0.3672], ["Zr", "2h", "1/3", "2/3", 0.1793], ["Sn", "1a", 0, 0, 0], ["C", "2i", "2/3", "1/3", 0.2702], ["P", "1d", "1/3", "2/3", 0.5]], "relaxed_in": "r²SCAN", "starting_structure": "a calculated one from the Open Quantum Materials Database"}, "values": {"unscreened_plasma_energy_of_free_electrons_eV": 3.05, "least_unscreened_plasma_energy_over_polarisations_eV": 1.53, "polarisation_of_plasmon_and_onset": "across c", "lowest_plasmon_eV": 18.54, "interband_onset_eV": null, "reflectance_percent": {"450 nm": 43, "550 nm": 52, "633 nm": 56, "650 nm": 57}, "permittivity_at_633_nm": {"ε1": 0.02, "ε2": 21}, "dip_in_reflectance": {"wavelength_nm": 390, "reflectance_percent": 40}, "interband_ε2": {"0.5 eV": 32, "0.75 eV": 33, "1 eV": 23, "1.25 eV": 26, "1.5 eV": 29, "2 eV": 19, "3 eV": 12, "5 eV": 9.2}, "colour_CIELAB": {"L*": 77, "a*": -1, "b*": 9, "C*": 9}, "sunlight_absorbed_by_an_opaque_piece_percent": 47, "daylight_through_a_10_nm_film_percent": 26, "width_of_hyperbolic_range_eV": 0.0, "absorption_of_a_small_sphere_in_water_um2_per_um3": {"400 to 700 nm": 16, "700 to 1350 nm": 3.9}, "mean_interband_ε2_from_800_to_2500_nm": 28}, "ground_state": {"method": "r²SCAN", "program": "dft", "energy_above_hull_meV_per_atom": 33, "magnetic_order": "none"}, "notes_on_the_results": {"notes": ["The free electrons' plasma energy is 3.05 eV (3.6 across c and 1.5 along c). The plasmon is given for light polarised across c, where the crystal conducts best. That polarisation's ε₁ first rises through zero at 0.59 eV, but with an ε₂ of 39 that is too damped to count as a plasmon. The lowest zero that is sharp, or has little loss, is the plasmon at 18.54 eV.", "Up to 8 eV, the mean ε₂ of the transitions between bands has local peaks of 37 at 0.6 eV, 33 at 1.6 eV and 14 at 3.5 eV. For light polarised across c, the ε₂ of the transitions between bands is already over 1 at 0.3 eV, the lowest energy that is looked at, so no onset is given. A clear window, in which it stays under 1 just above the plasmon, is looked for only where the plasmon lies under 5 eV.", "At 633 nm, by axis, ε is −5.8 + 21i across c and 12 + 20i along c. Depending on the polarisation, it reflects 60% across c and 49% along c, a contrast of 11 points.", "The absorption of a small sphere of it in water has no strong, clear peak between 0.5 and 5 eV, but rises to 53 μm² per μm³ by 5 eV. The sphere's plasmon needs ε₁ near −3.5 and a small ε₂.", "From 4.42 eV to 5.61 eV, ε₁ is negative for one polarisation and positive for another, and that is the widest of several such stretches. But to count as hyperbolic it has to be larger in size than ε₂ in both, and no such range is 0.05 eV wide. Within that stretch it comes nearest at 5.06 eV, where ε is −1.1 + 8.5i across c and 1.4 + 10i along c."]}, "run_times": {"this_property": ["r²SCAN single point with independent-particle optics (8 atoms, 676 k-points, 99 bands, k·p interpolation between the k-points): 66 s on 4 vCPUs (AMD EPYC)."]}}